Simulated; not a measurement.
{"formula": "Sr2Zr7O16", "space_group": "R-3", "property": "electronic permittivity and Born charges", "method": {"name": "HSE06 perturbation theory, with the ions held, on the structure from r²SCAN", "program": "dft", "known_error": "In our tests of HSE06 on 19 crystals without moments, the electronic permittivity was typically 2% from the measured one, and at worst 35% too low."}, "notes": ["The indices and the reflectance, at normal incidence, hold well below the gap and above the vibrations, and the polarisability is by Clausius and Mossotti's relation. A single permittivity is a mean over directions, and the single index and the reflectance follow from the mean electronic permittivity. The principal indices are listed lowest first, and the birefringence is their spread.", "Tensors have x along a and y in the plane of a and b, and a Born tensor is that of the atom at its site's listed position, with a row for each direction of the field. An element's sites are numbered in the structure's order.", "The structure's stability wasn't tested in HSE06.", "The remaining notes are on the crystal's structure and ground state.", "The gap in r²SCAN is typically 20 to 30% too narrow, by our tests."], "values": {"electronic_permittivity": 4.19, "refractive_index": 2.05, "principal_refractive_indices": [2.034, 2.034, 2.073], "birefringence": 0.038, "reflectance_below_the_gap": 0.118, "electronic_polarisability_Å3_per_formula_unit": 39.2, "electronic_permittivity_tensor": [[4.14, 0, 0], [0, 4.14, 0], [0, 0, 4.3]], "born_charges_e": [{"site": "Sr", "mean": 2.51, "tensor": [[2.34, 0, 0], [0, 2.34, 0], [0, 0, 2.86]]}, {"site": "Zr1", "mean": 5.85, "tensor": [[5.68, -0.05, 0], [0.05, 5.68, 0], [0, 0, 6.18]]}, {"site": "Zr2", "mean": 5.13, "tensor": [[5.36, 0.67, 0.27], [0.67, 4.83, -0.28], [0.15, -0.26, 5.2]]}, {"site": "O1", "mean": -2.7, "tensor": [[-3.23, 0.14, 0], [-0.14, -3.23, 0], [0, 0, -1.65]]}, {"site": "O2", "mean": -2.54, "tensor": [[-2.97, -0.16, 0], [0.16, -2.97, 0], [0, 0, -1.69]]}, {"site": "O3", "mean": -2.69, "tensor": [[-1.9, 0.42, -0.6], [0.41, -2.43, 0.98], [-0.62, 1.03, -3.73]]}, {"site": "O4", "mean": -2.51, "tensor": [[-2.87, -0.3, 0.1], [-0.3, -2.32, 0], [-0.02, 0.04, -2.35]]}]}, "structure": {"cell": {"a": 6.417, "c": 26.834}, "sites": [["Sr", "6c", 0, 0, 0.3335], ["Zr", "3a", 0, 0, 0], ["Zr", "18f", 0.0016, 0.3715, 0.885], ["O", "6c", 0, 0, 0.2368], ["O", "6c", 0, 0, 0.4283], ["O", "18f", 0.0056, 0.2802, 0.9577], ["O", "18f", 0.0134, 0.2898, 0.1367]], "relaxed_in": "r²SCAN", "starting_structure": "a calculated one from the Materials Project"}, "ground_state": {"method": "r²SCAN", "program": "dft", "energy_above_hull_meV_per_atom": 0, "magnetic_order": "none"}, "run_times": {"this_property": ["HSE06 single point (25 atoms, 16 k-points): 31 s on 16 vCPUs (AMD EPYC).", "HSE06 DFPT permittivity and Born charges with their ground state (25 atoms, 16 k-points): 4.0 min on 16 vCPUs (AMD EPYC).", "Together these used 71 vCPU-minutes."]}}